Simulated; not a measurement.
{"formula": "La6Pt5Au", "space_group": "C2/m", "property": "orbital make-up of the electronic states", "method": {"name": "r²SCAN, with Löwdin's projections of the states", "program": "our DFT code", "known_error": "In our tests on 61 crystals, our DFT code and VASP agreed within 0.05 eV on a centre and 1 point on a share nine times in ten, but another choice of orbitals often changes a share by 10 to 60% of itself, and typically moves a centre by 0.1 eV, or by 0.3 for an early metal's d and 0.7 for a metal's p."}, "notes": ["Our DFT code projects the states on free atoms' orbitals, made orthogonal by Löwdin's method, and our own script averages over energy, so counts and shares are approximate.", "A shell's centre is the mean energy of the middle 80% of its filled states, over all its element's atoms, and its marks are the means around their 10% and 90% points. Its count includes its share of the bonds, so a formally empty shell has one too.", "Energies are from the Fermi level, and states are counted down to −12 eV, or −17 for La 5d. A shell may have gaps between its marks, so its centre is a mean and needn't be a level. Weight in a distant band can pull a mark far out, and the centre too.", "Densities of states are of both spins, and are converged to about 5%, except beside narrow peaks and in dips. Those at the Fermi level are averaged over about 0.1 eV, so beside a steep edge they take in its tail.", "The rest of the states lies in shells that aren't named, such as most elements' outer s, or in no orbital, as between the atoms. Most metals' empty p shells aren't projected on, so their neighbours' counts and shares take in part of that weight.", "The d shell of La is wide enough to take in part of the neighbours' states, so its weight in the filled states and at the Fermi level can be too high.", "The f shell of La is empty in the free atom, so its count is mixed in from other states, and its weight in the filled states and at the Fermi level depends much on the projection.", "These states are calculated without spin–orbit coupling, which would split Au 5d and Pt 5d."], "structure": {"cell": {"a": 7.409, "b": 12.826, "c": 7.383, "beta": 109.55}, "sites": [["La", "4i", 0.2383, 0, 0.7531], ["La", "8j", 0.2414, 0.1726, 0.2432], ["Pt", "2a", 0, 0, 0], ["Pt", "4g", 0, 0.3376, 0], ["Pt", "4h", 0, 0.1674, 0.5], ["Au", "2d", 0, 0.5, 0.5]], "relaxed_in": "r²SCAN", "starting_structure": "a calculated one from the Alexandria database"}, "values": {"filled_shells": {"La 5d": {"electrons_per_atom": 2.0, "centre_eV": -2.83, "lower_mark_eV": -4.5, "upper_mark_eV": -0.3}, "La 4f": {"electrons_per_atom": 0.2, "centre_eV": -2.58, "lower_mark_eV": -3.9, "upper_mark_eV": -0.3}, "Pt 5d": {"electrons_per_atom": 9.0, "centre_eV": -3.47, "lower_mark_eV": -4.1, "upper_mark_eV": -3.0}, "Au 5d": {"electrons_per_atom": 9.6, "centre_eV": -5.22, "lower_mark_eV": -5.3, "upper_mark_eV": -4.7}}, "states_at_the_fermi_level_per_eV_per_atom": 0.51, "mean_states_per_eV_per_atom_in_ranges_from_the_fermi_level": {"−1.5 to 0 eV": 0.38, "−0.3 to 0 eV": 0.52, "0 to 0.3 eV": 0.45, "0 to 1.5 eV": 1.17}, "shares_at_the_fermi_level_percent": {"La 5d": 54, "La 4f": 8, "Pt 5d": 5, "the rest": 33}, "states_at_the_fermi_level_per_eV_per_atom_of_its_element": {"La 5d": 0.55, "La 4f": 0.08, "Pt 5d": 0.055, "Au 5d": 0.023}}, "ground_state": {"method": "r²SCAN", "program": "our DFT code", "energy_above_hull_meV_per_atom": 27, "magnetic_order": "none"}, "notes_on_the_results": {"notes": ["Within 1.5 eV of the Fermi level the density of states, per eV and atom and averaged over about 0.1 eV, is highest (2.06) at +1.05 eV. Within 1.5 eV of the Fermi level it is lowest (0.092) at the lower end of that range."]}, "run_times": {"this_property": ["Our DFT code, r²SCAN single point with density of states (12 atoms, 180 k-points, 1,210-point k-mesh for the density of states): 78 s on 16 vCPUs (AMD EPYC)."]}}